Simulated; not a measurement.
{"formula": "Li2BaPa2O7", "space_group": "I4/mmm", "property": "electric field gradients and quadrupole couplings", "method": {"name": "r²SCAN", "program": "dft", "known_error": "In our tests on 74 crystals, 83 quadrupole couplings of various elements lay typically 10% from the measured ones, and within 25% four times in five, though small ones can be far off."}, "notes": ["The gradients are for atoms at rest. Vzz is the tensor's principal value of largest size. A coupling is the size of eQVzz/h, for the isotope's tabulated quadrupole moment Q (Stone, IAEA, INDC(NDS)-0833, 2021). A site's number counts its element's sites in the structure's order. The gradients are calculated with harder PAW data than usual, which can change the gradients at elements other than Pa by about a tenth.", "Spin–orbit coupling is left out, which can move the gradients at and beside Pa. In our tests it moved some heavy elements' by next to nothing, and Bi's in Bi₂Se₃ by over half.", "The remaining notes are on the crystal's structure and ground state.", "Few compounds of Pa have been made, so a missing competing phase is likelier than usual.", "Where empty 5f levels set the gap, that in r²SCAN can be far narrower than a hybrid functional's, and we haven't tested it against measurement.", "With spin–orbit coupling a gap in r²SCAN is usually too narrow, so it needn't be nearer the real one than the gap without."], "values": {"sites": {"Li": {"Vzz_1e21_V_per_m2": 0.24, "asymmetry": 0.0, "isotope": "7Li", "quadrupole_coupling_size_MHz": 0.228, "highest_NQR_line_MHz": 0.114}, "Ba": {"Vzz_1e21_V_per_m2": -1.98, "asymmetry": 0.0, "isotope": "137Ba", "quadrupole_coupling_size_MHz": 11.3, "highest_NQR_line_MHz": 5.64}, "Pa": {"Vzz_1e21_V_per_m2": 4.27, "asymmetry": 0.0, "Vzz_axis": "along c (towards a neighbouring O)"}, "O1": {"Vzz_1e21_V_per_m2": 0.54, "asymmetry": 0.0, "isotope": "17O", "quadrupole_coupling_size_MHz": 0.333, "highest_NQR_line_MHz": 0.1}, "O2": {"Vzz_1e21_V_per_m2": -2.32, "asymmetry": 0.0, "isotope": "17O", "quadrupole_coupling_size_MHz": 1.43, "highest_NQR_line_MHz": 0.43}, "O3": {"Vzz_1e21_V_per_m2": -0.95, "asymmetry": 0.32, "isotope": "17O", "quadrupole_coupling_size_MHz": 0.586, "highest_NQR_line_MHz": 0.172}}}, "structure": {"cell": {"a": 4.348, "c": 19.028}, "sites": [["Li", "4d", 0, 0.5, 0.25], ["Ba", "2a", 0, 0, 0], ["Pa", "4e", 0, 0, 0.3824], ["O", "2b", 0, 0, 0.5], ["O", "4e", 0, 0, 0.2743], ["O", "8g", 0, 0.5, 0.1044]], "relaxed_in": "r²SCAN", "starting_structure": "a calculated one from the Alexandria database"}, "ground_state": {"method": "r²SCAN", "program": "dft", "energy_above_hull_meV_per_atom": 56, "magnetic_order": "none"}, "run_times": {"this_property": ["r²SCAN single point with electric field gradients (12 atoms, 243 k-points, 800 eV cutoff): 64 s on 4 vCPUs (Intel Xeon)."]}}